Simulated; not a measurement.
{"formula": "Li3(NH)(NH2)", "space_group": "Pm", "property": "orbital make-up of the electronic states", "method": {"name": "r²SCAN, with Löwdin's projections of the states", "program": "our DFT code", "known_error": "In our tests on 61 crystals, our DFT code and VASP agreed within 0.05 eV on a centre and 1 point on a share nine times in ten, but another choice of orbitals often changes a share by 10 to 60% of itself, and typically moves a centre by 0.1 eV, or by 0.3 for an early metal's d and 0.7 for a metal's p."}, "notes": ["Our DFT code projects the states on free atoms' orbitals, made orthogonal by Löwdin's method, and our own script averages over energy, so counts and shares are approximate.", "A shell's centre is the mean energy of the middle 80% of its filled states, over all its element's atoms, and its marks are the means around their 10% and 90% points. Its count includes its share of the bonds, so a formally empty shell has one too.", "What a shell has below the lowest energy that is counted, as in the 2s bands of N, O and F, is left out, so its count can be short.", "Energies are from the valence-band top, and states are counted down to −12 eV. A shell may have gaps between its marks, so its centre is a mean and needn't be a level. Weight in a distant band can pull a mark far out, and the centre too.", "The shares of the highest filled and the lowest empty state are means over any states that are degenerate with them. Those within 0.3 eV can differ, since a flatter band nearby can outweigh that state.", "The remaining notes are on the crystal's structure and ground state.", "The gap in r²SCAN is typically 20 to 30% too narrow, by our tests."], "caution": "Some of these results are doubtful; see the notes after them.", "values": {"filled_shells": {"N 2p": {"electrons_per_atom": 4.6, "centre_eV": -2.68, "lower_mark_eV": -6.5, "upper_mark_eV": -0.5}, "H 1s": {"electrons_per_atom": 0.4, "centre_eV": -6.25, "lower_mark_eV": -8.2, "upper_mark_eV": -3.9}}, "shares_within_0.3_eV_of_the_valence_band_top_percent": {"N 2p": 95, "the rest": 5}, "shares_within_0.3_eV_of_the_conduction_band_bottom_percent": {"H 1s": 15, "N 2p": 11, "the rest": 73}, "shares_of_the_highest_filled_state_percent": {"N 2p": 97, "the rest": 3}, "shares_of_the_lowest_empty_state_percent": {"H 1s": 15, "N 2p": 8, "the rest": 77}}, "structure": {"cell": {"a": 3.689, "b": 3.401, "c": 5.17, "beta": 89.65}, "sites": [["Li", "1a", 0, 0, 0], ["Li", "1a", 0.1625, 0, 0.5655], ["Li", "1b", 0.5069, 0.5, 0.9179], ["N", "1a", 0.4734, 0, 0.213], ["N", "1b", 0.0298, 0.5, 0.7685], ["H", "1b", 0.8618, 0.5, 0.6101], ["H", "2c", 0.5776, 0.2315, 0.3139]], "relaxed_in": "r²SCAN", "starting_structure": "a calculated one from the Materials Project"}, "ground_state": {"method": "r²SCAN", "program": "our DFT code", "energy_above_hull_meV_per_atom": 22, "magnetic_order": "none"}, "notes_on_the_results": {"notes": ["The rest of the states lies in shells that aren't named, such as most elements' outer s, or in no orbital, as between the atoms. At the conduction-band bottom it is so large that the named shells are a poor description. Most metals' empty p shells aren't projected on, so their neighbours' counts and shares take in part of that weight."]}, "run_times": {"this_property": ["Our DFT code, r²SCAN single point with density of states (8 atoms, 280 k-points, 2,640-point k-mesh for the density of states): 16 s on 16 vCPUs (Intel Xeon)."]}}